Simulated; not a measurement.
{"formula": "Cr3N2", "space_group": "I4/mmm", "property": "Bader charges", "method": {"name": "r²SCAN, with Bader's analysis of the density", "program": "our DFT code", "known_error": "In our tests on over 100 crystals, our DFT code's and VASP's mean charges of an element differed by 0.01 e in the median, and by about 0.3 e at most, in perchlorates, where our DFT code's match a calculation with all the electrons."}, "notes": ["Sites are numbered by element in the order of the structure's list, and are given only where an element's atoms differ by 0.05 e or more.", "A Bader charge is not an oxidation state: in a salt it's usually smaller, and in an alloy it also counts how the atoms share the space.", "Our own script averages the atoms' charges, and gives any maximum of the density on a bond between two like atoms of a non-metal or metalloid to those atoms.", "Electrons between the atoms, as in an electride, count as an atom's unless the density has a maximum there.", "The remaining notes are on the crystal's structure and ground state.", "r²SCAN can give a metal moments that are too large, or that the real one lacks, and can choose the wrong order.", "r²SCAN puts the magnetic metals Cr, Fe and Co too low in energy beside many of their compounds, so this crystal's energy above the hull may be too high."], "structure": {"cell": {"a": 2.926, "c": 11.628}, "sites": [["Cr", "2a", 0, 0, 0], ["Cr", "4e", 0, 0, 0.3431], ["N", "4e", 0, 0, 0.1688]], "relaxed_in": "r²SCAN", "starting_structure": "a calculated one from the Alexandria database"}, "values": {"mean_charges_e": {"Cr": 1.06, "N": -1.59}, "charges_of_unlike_sites_e": {"Cr1": 0.53, "Cr2": 1.33}, "mean_basin_volumes_Å3": {"Cr": 10.1, "N": 9.8}}, "ground_state": {"method": "r²SCAN", "program": "our DFT code", "energy_above_hull_meV_per_atom": 83, "magnetic_order": "ferrimagnetic"}, "run_times": {"this_property": ["Our DFT code, r²SCAN single point with Bader charges (5 atoms, 1,728 k-points, spin-polarised): 43 s on 4 vCPUs (AMD EPYC)."]}}